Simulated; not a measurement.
{"title": "The residual resistivity of amorphous Ru36Si54O10", "composition, at.%": {"Ru": 35.7, "Si": 54.3, "O": 10.0}, "series": ["The residual resistivity of amorphous Ru–Si–O with Ru:Si about 2:3", "The residual resistivity of amorphous Ru–Si–O with about 10 at.% O"], "method": "The Kubo–Greenwood formula, summed by our own script on the levels and velocities of plane-wave PAW DFT in VASP 6.6.1, in r²SCAN, PBEsol and LDA, all on structures that PBEsol relaxed at 520 eV on 2×2×2 k-points. Each method has one self-consistent run on each cell, on 8 other inequivalent k-points, at 400 eV, with a Gaussian smearing of 0.1 eV and the PBE PAW datasets O, Si and Ru. The runs have no spin, and no moments were tried. A periodic cell conducts perfectly by itself, so each one's conductivity, as a mean over directions, was summed with an added scattering rate η of 0.1 to 0.5 eV (a Lorentzian's half width), and fitted to 1/(ρ + aη) + cη. The result is the cells' mean ρ, and the extrapolation is our own. The atoms are at rest, so it leaves out phonons, as well as grain boundaries, surfaces, spin–orbit coupling and localisation beyond the cell.", "structures found by": "Three glasses of 140 atoms in a cube were quenched on the learned potential PET-MAD-XS, which has no spin, with every mass set to 40 u. Each random packing was held at 4200 K for 4 ps, cooled to 1260 K at a fixed volume, in 20 ps, and then further at zero pressure. The learned potential PET-MAD relaxed its atoms, and PBEsol then relaxed those and its volume. That is a far faster quench than any real one, and a deposited film may be less dense, differently ordered, partly crystalline or of several phases.", "our tests": "We haven't tested the size of the glass's cell, or the speed of its quench.", "lab check": "This method missed its lab check on glasses. r²SCAN (or PBEsol, for one with moments) was off by a factor of 1.5 on average, where our limit for passing is 1.35, against the measured resistivities of 14 amorphous alloys of transition metals with Si, Al or N. It was too low for 12 of them, and sevenfold too low for the richest in Si. It also put two of Ti with Si in the wrong order, among three pairs that differ only in composition. All were of two elements, only one had N, and none had Cu, Ru, Rh, Ir, B, C, O or two transition metals.", "doubts": ["In our lab check, glasses with 65% of Si or more came out too low, by up to sevenfold.", "Some of these results are doubtful; see the notes after them."], "results": {"r²SCAN": {"the residual resistivity, in µΩ·cm": 618, "the same from each cell alone, µΩ·cm": [718, 584, 553], "the same from η of 0.2 to 0.6 eV, µΩ·cm": 612, "states at the Fermi level, per eV and atom": 0.26}, "PBEsol": {"the residual resistivity, in µΩ·cm": 574, "the same from each cell alone, µΩ·cm": [650, 552, 520], "the same from η of 0.2 to 0.6 eV, µΩ·cm": 563, "states at the Fermi level, per eV and atom": 0.28}, "LDA": {"the residual resistivity, in µΩ·cm": 567, "the same from each cell alone, µΩ·cm": [643, 544, 515], "the same from η of 0.2 to 0.6 eV, µΩ·cm": 556, "states at the Fermi level, per eV and atom": 0.28}}, "the methods' range, as % of their mean": 9, "each element's rough share of the states at the Fermi level within the atoms' spheres, in r²SCAN, %": {"Ru": 86, "Si": 13, "O": 1}, "the relaxed cells, in PBEsol": {"density, g/cm³": 6.32, "shortest and typical distance from an atom of the first element to the nearest of the second, Å": {"O–O": [2.34, 2.54], "O–Ru": [2.12, 3.28], "O–Si": [1.61, 1.67], "Ru–Ru": [2.64, 2.83], "Ru–Si": [2.22, 2.34], "Si–Si": [2.25, 2.55]}}, "the first cell": {"vectors, Å": [[12.466, 0.0, 0.0], [0.0, 12.466, 0.0], [0.0, 0.0, 12.466]], "atoms, Å": [["O", 10.56, 6.51, 4.74], ["O", 1.18, 6.91, 3.62], ["O", 0.53, 1.9, 7.66], ["O", 2.85, 0.71, 5.23], ["O", 11.65, 8.87, 9.88], ["O", 1.05, 4.22, 3.18], ["O", 2.28, 3.41, 6.53], ["O", 0.49, 0.26, 5.46], ["O", 2.99, 5.26, 1.04], ["O", 0.69, 5.22, 5.54], ["O", 8.23, 5.74, 5.68], ["O", 1.4, 1.6, 3.39], ["O", 10.23, 4.48, 6.5], ["O", 12.29, 2.89, 5.53], ["Si", 5.11, 5.19, 6.48], ["Si", 0.31, 2.71, 9.14], ["Si", 7.02, 1.11, 0.3], ["Si", 1.27, 11.28, 12.4], ["Si", 7.5, 5.8, 7.21], ["Si", 4.48, 0.96, 5.07], ["Si", 11.06, 5.84, 10.43], ["Si", 7.09, 5.65, 0.54], ["Si", 2.55, 7.75, 4.27], ["Si", 9.67, 5.12, 5.09], ["Si", 7.18, 2.13, 6.49], ["Si", 3.37, 8.8, 0.43], ["Si", 6.53, 12.02, 7.74], ["Si", 0.3, 12.03, 10.01], ["Si", 11.02, 7.89, 5.59], ["Si", 7.38, 3.04, 4.16], ["Si", 10.44, 10.07, 10.06], ["Si", 3.79, 3.72, 3.56], ["Si", 5.67, 3.38, 0.29], ["Si", 4.1, 9.33, 6.59], ["Si", 8.87, 10.55, 7.92], ["Si", 8.64, 11.47, 11.62], ["Si", 3.63, 3.4, 7.51], ["Si", 6.15, 11.45, 10.4], ["Si", 1.39, 10.17, 3.37], ["Si", 3.99, 7.94, 8.84], ["Si", 9.27, 7.88, 11.38], ["Si", 8.64, 8.31, 3.85], ["Si", 4.03, 11.32, 11.96], ["Si", 12.02, 0.83, 0.93], ["Si", 11.92, 9.94, 6.9], ["Si", 9.35, 8.19, 7.4], ["Si", 8.49, 2.57, 8.92], ["Si", 0.08, 0.36, 7.17], ["Si", 0.28, 4.06, 12.04], ["Si", 7.25, 5.22, 9.77], ["Si", 11.03, 2.5, 4.61], ["Si", 5.76, 7.99, 0.58], ["Si", 10.68, 1.07, 9.82], ["Si", 0.72, 6.35, 6.89], ["Si", 3.77, 11.91, 8.23], ["Si", 4.07, 0.49, 1.44], ["Si", 2.13, 6.13, 9.04], ["Si", 3.13, 10.15, 9.84], ["Si", 1.49, 2.84, 2.31], ["Si", 9.58, 1.56, 1.17], ["Si", 0.27, 0.46, 3.73], ["Si", 1.68, 5.41, 4.14], ["Si", 8.06, 5.19, 2.78], ["Si", 9.14, 8.11, 1.47], ["Si", 6.8, 9.36, 6.22], ["Si", 10.38, 5.18, 1.34], ["Si", 1.38, 8.72, 7.81], ["Si", 7.4, 11.98, 4.72], ["Si", 2.97, 5.43, 11.82], ["Si", 0.67, 3.73, 6.68], ["Si", 0.17, 8.29, 11.13], ["Si", 10.19, 3.36, 12.09], ["Si", 9.54, 0.8, 7.28], ["Si", 10.34, 5.04, 8.06], ["Si", 5.5, 10.26, 1.63], ["Si", 4.75, 4.03, 10.42], ["Si", 5.88, 7.56, 4.52], ["Si", 11.8, 8.51, 2.47], ["Si", 2.06, 11.94, 5.94], ["Si", 3.64, 1.71, 9.44], ["Si", 6.27, 1.4, 9.48], ["Si", 7.69, 11.42, 2.07], ["Si", 3.97, 10.22, 4.01], ["Si", 2.58, 1.99, 11.87], ["Si", 4.12, 6.0, 2.04], ["Si", 4.73, 6.65, 10.84], ["Si", 10.03, 11.57, 4.65], ["Si", 5.49, 1.99, 2.94], ["Si", 10.94, 9.89, 0.51], ["Si", 6.77, 7.91, 8.89], ["Ru", 11.59, 7.67, 7.96], ["Ru", 0.14, 4.96, 8.69], ["Ru", 11.65, 3.09, 1.49], ["Ru", 0.96, 9.05, 0.72], ["Ru", 5.42, 9.96, 8.43], ["Ru", 2.5, 12.38, 10.49], ["Ru", 7.1, 7.24, 2.48], ["Ru", 5.39, 12.09, 3.21], ["Ru", 5.19, 9.36, 11.16], ["Ru", 2.05, 9.71, 5.54], ["Ru", 2.39, 3.74, 10.12], ["Ru", 5.02, 1.37, 7.43], ["Ru", 3.7, 2.79, 1.39], ["Ru", 4.35, 5.51, 8.64], ["Ru", 6.48, 3.71, 8.05], ["Ru", 2.63, 8.04, 10.81], ["Ru", 0.28, 1.8, 11.3], ["Ru", 9.53, 3.55, 3.26], ["Ru", 6.92, 3.18, 10.83], ["Ru", 5.83, 4.49, 2.39], ["Ru", 5.35, 11.28, 5.88], ["Ru", 5.31, 3.21, 5.26], ["Ru", 4.04, 5.88, 4.41], ["Ru", 8.96, 6.75, 9.08], ["Ru", 1.48, 11.11, 8.08], ["Ru", 11.12, 11.86, 11.64], ["Ru", 2.89, 7.23, 6.82], ["Ru", 4.45, 8.26, 2.6], ["Ru", 6.71, 9.76, 3.81], ["Ru", 4.95, 1.05, 11.6], ["Ru", 9.05, 5.36, 11.55], ["Ru", 6.98, 7.2, 11.17], ["Ru", 10.6, 0.79, 3.07], ["Ru", 8.1, 9.55, 10.07], ["Ru", 3.06, 10.75, 1.74], ["Ru", 8.95, 1.42, 11.42], ["Ru", 8.02, 3.39, 0.86], ["Ru", 11.05, 7.33, 0.38], ["Ru", 12.37, 11.29, 1.97], ["Ru", 9.66, 10.14, 2.62], ["Ru", 10.54, 3.35, 9.84], ["Ru", 10.98, 11.72, 8.4], ["Ru", 5.6, 7.43, 6.9], ["Ru", 0.83, 6.08, 11.12], ["Ru", 8.27, 12.39, 9.22], ["Ru", 11.72, 9.79, 4.5], ["Ru", 7.58, 9.61, 0.47], ["Ru", 7.75, 1.2, 2.62], ["Ru", 9.06, 9.64, 5.65], ["Ru", 8.92, 1.35, 5.15]]}, "notes_on_the_results": {"doubts": ["Above about 300 µΩ·cm, localisation and the functionals' too small gaps matter, so the true value may be far higher.", "Its elements have begun to part, on the scale of the whole cell, so the value may depend on the cell's size."]}, "run_times": ["melting and quenching, on the learned potential PET-MAD-XS, 3 runs (140 atoms): 790 to 1,052 s each on 4 vCPUs (Intel Xeon).", "relaxations with the learned potential PET-MAD, and not DFT, 3 runs (140 atoms): 44 to 54 s each on 4 vCPUs (AMD EPYC).", "PBEsol relaxation, in VASP, 8 runs (140 atoms): 264 to 2,426 s each on 32 vCPUs (AMD EPYC, Intel Xeon).", "r²SCAN single point with optical matrix elements, in VASP, 3 runs (140 atoms): 760 to 1,365 s each on 32 vCPUs (AMD EPYC).", "PBEsol single point with optical matrix elements, in VASP, 3 runs (140 atoms): 377 to 725 s each on 32 vCPUs (AMD EPYC, Intel Xeon).", "LDA single point with optical matrix elements, in VASP, 3 runs (140 atoms): 472 to 879 s each on 32 vCPUs (AMD EPYC, Intel Xeon)."]}